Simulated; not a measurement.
{"formula": "MgCdSe2", "space_group": "P-4m2", "property": "orbital make-up of the electronic states", "method": {"name": "r²SCAN+rVV10, with Löwdin's projections of the states", "program": "our DFT code", "known_error": "In our tests on 61 crystals, our DFT code and VASP agreed within 0.05 eV on a centre and 1 point on a share nine times in ten, but another choice of orbitals often changes a share by 10 to 60% of itself, and typically moves a centre by 0.1 eV, or by 0.3 for an early metal's d and 0.7 for a metal's p."}, "notes": ["Our DFT code projects the states on free atoms' orbitals, made orthogonal by Löwdin's method, and our own script averages over energy, so counts and shares are approximate.", "A shell's centre is the mean energy of the middle 80% of its filled states, over all its element's atoms, and its marks are the means around their 10% and 90% points. Its count includes its share of the bonds, so a formally empty shell has one too.", "In our tests against measurement (in arXiv:1505.05245 and arXiv:2007.11150), r²SCAN put the d states of Zn and Cd 1.6 to 3.2 eV too high.", "Energies are from the valence-band top, and states are counted down to −17 eV. A shell may have gaps between its marks, so its centre is a mean and needn't be a level. Weight in a distant band can pull a mark far out, and the centre too.", "The shares of the highest filled and the lowest empty state are means over any states that are degenerate with them. Those within 0.3 eV can differ, since a flatter band nearby can outweigh that state.", "These states are calculated without spin–orbit coupling, which would split Se 4p.", "The remaining notes are on the crystal's structure and ground state.", "The gap in r²SCAN+rVV10 is typically 20 to 30% too narrow, by our tests."], "caution": "Some of these results are doubtful; see the notes after them.", "structure": {"cell": {"a": 4.259, "c": 5.991}, "sites": [["Mg", "1a", 0, 0, 0], ["Cd", "1c", 0.5, 0.5, 0.5], ["Se", "2g", 0, 0.5, 0.2388]], "relaxed_in": "r²SCAN+rVV10", "starting_structure": "a calculated one, made by putting other elements into a structure from the Materials Project or the Crystallography Open Database and relaxing it with the learned potential PET-OMat"}, "values": {"filled_shells": {"Cd 4d": {"electrons_per_atom": 10.0, "centre_eV": -7.5, "lower_mark_eV": -7.7, "upper_mark_eV": -7.3}, "Se 4p": {"electrons_per_atom": 5.3, "centre_eV": -1.69, "lower_mark_eV": -3.5, "upper_mark_eV": -0.5}}, "shares_within_0.3_eV_of_the_valence_band_top_percent": {"Se 4p": 94, "Cd 4d": 3, "the rest": 2}, "shares_within_0.3_eV_of_the_conduction_band_bottom_percent": {"Se 4p": 10, "the rest": 90}, "shares_of_the_highest_filled_state_percent": {"Se 4p": 95, "Cd 4d": 4, "the rest": 2}, "shares_of_the_lowest_empty_state_percent": {"Se 4p": 4, "the rest": 96}}, "ground_state": {"method": "r²SCAN+rVV10", "program": "our DFT code", "energy_above_hull_meV_per_atom": 14, "magnetic_order": "none"}, "notes_on_the_results": {"notes": ["At the conduction-band bottom the band is so light that few k-points lie near it, so the shares within 0.3 eV of it may be off by 10 points.", "The rest of the states lies in shells that aren't named, such as most elements' outer s, or in no orbital, as between the atoms. At the conduction-band bottom it is so large that the named shells are a poor description. Most metals' empty p shells aren't projected on, so their neighbours' counts and shares take in part of that weight."]}, "run_times": {"this_property": ["Our DFT code, r²SCAN+rVV10 single point with density of states (4 atoms, 180 k-points, 1,690-point k-mesh for the density of states): 27 s on 4 vCPUs (Intel Xeon)."]}}